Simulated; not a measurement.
{"formula": "YMgAl", "space_group": "P-62m", "property": "Raman spectrum", "method": {"name": "harmonic modes at Γ, from force constants by perturbation theory in r²SCAN", "program": "The DFT code, with our own scripts for the modes and their symmetries", "known_error": "In our tests on 8 metals, half of 23 measured Raman lines were met within 2.1%, but three were 13 to 15% off."}, "notes": ["The lines' areas aren't calculated.", "The k-points can move a metal's low modes far: in our tests a denser mesh raised one by half in one metal, and made a large imaginary one real in another."], "caution": "Some of these results are doubtful; see the notes after them.", "structure": {"cell": {"a": 7.361, "c": 4.551}, "sites": [["Y", "3f", 0.4332, 0, 0], ["Mg", "3g", 0.7591, 0, 0.5], ["Al", "1a", 0, 0, 0], ["Al", "2d", "1/3", "2/3", 0.5]], "relaxed_in": "r²SCAN", "starting_structure": "a calculated one from the Materials Project"}, "values": {"lines_allowed_by_symmetry": 10, "strongest_line_cm-1": null, "strongest_line_percent_of_area": null, "strongest_line_efficiency_1e-9_per_cm_per_sr": null, "total_efficiency_1e-9_per_cm_per_sr": null, "lines": [{"frequency_cm-1": 104, "symmetry": "A1′", "kinetic_energy_and_motion": "Y 99%"}, {"frequency_cm-1": 126, "symmetry": "E′", "kinetic_energy_and_motion": "Y 91%"}, {"frequency_cm-1": 129, "symmetry": "E″", "kinetic_energy_and_motion": "Y 99%"}, {"frequency_cm-1": 170, "symmetry": "E′", "kinetic_energy_and_motion": "Mg 41%, Y 35%, Al 24%"}, {"frequency_cm-1": 192, "symmetry": "E′", "kinetic_energy_and_motion": "Al 56%, Mg 41%"}, {"frequency_cm-1": 215, "symmetry": "E″", "kinetic_energy_and_motion": "Mg 99%"}, {"frequency_cm-1": 225, "symmetry": "E′", "kinetic_energy_and_motion": "Al 82%"}, {"frequency_cm-1": 276, "symmetry": "E′", "kinetic_energy_and_motion": "Al 66%, Mg 32%"}, {"frequency_cm-1": 292, "symmetry": "E′", "kinetic_energy_and_motion": "Mg 52%, Al 47%"}, {"frequency_cm-1": 293, "symmetry": "A1′", "kinetic_energy_and_motion": "Mg 99%"}], "optical_modes_by_where_symmetry_allows_them": {"Raman": "2A1′ + 2E″", "infrared": "3A2″", "Raman and infrared": "6E′", "neither Raman nor infrared": "A1″ + 2A2′"}}, "ground_state": {"method": "r²SCAN", "program": "dft", "energy_above_hull_meV_per_atom": 0, "magnetic_order": "none"}, "notes_on_the_results": {"notes": ["In r²SCAN the crystal has no gap, so any laser would be in resonance.", "A separate calculation of its harmonic spectrum, by frozen waves, found no imaginary mode at its own wavevectors.", "The remaining notes are on the crystal's structure and ground state.", "Learned potentials relaxed some other structures of this formula and put them higher, and DFT didn't calculate them, so one may still be lower."]}, "run_times": {"this_property": ["r²SCAN DFPT Γ-point phonons with their ground state (9 atoms, 539 k-points): 5.6 min on 16 vCPUs (AMD EPYC)."]}}